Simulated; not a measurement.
{"formula": "C8H10N4O4", "space_group": "P-1", "property": "electric field gradients and quadrupole couplings", "method": {"name": "r²SCAN+rVV10", "program": "dft", "known_error": "In our tests on 74 crystals, 83 quadrupole couplings of various elements lay typically 10% from the measured ones, and within 25% four times in five, though small ones can be far off."}, "notes": ["The gradients are for atoms at rest. Vzz is the tensor's principal value of largest size. A coupling is the size of eQVzz/h, for the isotope's tabulated quadrupole moment Q (Stone, IAEA, INDC(NDS)-0833, 2021). A site's number counts its element's sites in the structure's order.", "Our tests had no ²H, and no ¹⁴N in a molecule. Where water or a CH₃, NH₃ or NH₄ group turns, a measured coupling is an average, and can be far smaller.", "The remaining notes are on the crystal's structure and ground state.", "In a crystal of molecules, the gap in r²SCAN+rVV10 was typically 35 to 45% narrower than by G₀W₀ in our tests."], "caution": "Some of these results are doubtful; see the notes after them.", "values": {"sites": {"C1": {"Vzz_1e21_V_per_m2": 3.25, "asymmetry": 0.61}, "C2": {"Vzz_1e21_V_per_m2": 2.18, "asymmetry": 0.61}, "C3": {"Vzz_1e21_V_per_m2": 1.03, "asymmetry": 0.68}, "C4": {"Vzz_1e21_V_per_m2": 3.67, "asymmetry": 0.66}, "C5": {"Vzz_1e21_V_per_m2": 2.55, "asymmetry": 0.33}, "C6": {"Vzz_1e21_V_per_m2": 3.12, "asymmetry": 0.63}, "C7": {"Vzz_1e21_V_per_m2": 3.55, "asymmetry": 0.62}, "C8": {"Vzz_1e21_V_per_m2": 3.41, "asymmetry": 0.73}, "H1": {"Vzz_1e21_V_per_m2": 3.29, "asymmetry": 0.19, "isotope": "2H", "quadrupole_coupling_size_MHz": 0.227, "highest_NQR_line_MHz": 0.181}, "H2": {"Vzz_1e21_V_per_m2": 2.72, "asymmetry": 0.03, "isotope": "2H", "quadrupole_coupling_size_MHz": 0.188, "highest_NQR_line_MHz": 0.142}, "H3": {"Vzz_1e21_V_per_m2": 2.7, "asymmetry": 0.06, "isotope": "2H", "quadrupole_coupling_size_MHz": 0.186, "highest_NQR_line_MHz": 0.142}, "H4": {"Vzz_1e21_V_per_m2": 2.74, "asymmetry": 0.02, "isotope": "2H", "quadrupole_coupling_size_MHz": 0.189, "highest_NQR_line_MHz": 0.143}, "H5": {"Vzz_1e21_V_per_m2": 2.85, "asymmetry": 0.01, "isotope": "2H", "quadrupole_coupling_size_MHz": 0.197, "highest_NQR_line_MHz": 0.148}, "H6": {"Vzz_1e21_V_per_m2": 3.78, "asymmetry": 0.08, "isotope": "2H", "quadrupole_coupling_size_MHz": 0.261, "highest_NQR_line_MHz": 0.201}, "H7": {"Vzz_1e21_V_per_m2": 3.08, "asymmetry": 0.12, "isotope": "2H", "quadrupole_coupling_size_MHz": 0.213, "highest_NQR_line_MHz": 0.166}, "H8": {"Vzz_1e21_V_per_m2": 2.74, "asymmetry": 0.08, "isotope": "2H", "quadrupole_coupling_size_MHz": 0.189, "highest_NQR_line_MHz": 0.146}, "H9": {"Vzz_1e21_V_per_m2": 2.72, "asymmetry": 0.06, "isotope": "2H", "quadrupole_coupling_size_MHz": 0.188, "highest_NQR_line_MHz": 0.144}, "H10": {"Vzz_1e21_V_per_m2": 1.94, "asymmetry": 0.16, "isotope": "2H", "quadrupole_coupling_size_MHz": 0.134, "highest_NQR_line_MHz": 0.106}, "O1": {"Vzz_1e21_V_per_m2": -15.4, "asymmetry": 0.13, "isotope": "17O", "quadrupole_coupling_size_MHz": 9.54, "highest_NQR_line_MHz": 2.85}, "O2": {"Vzz_1e21_V_per_m2": -12.7, "asymmetry": 0.87, "isotope": "17O", "quadrupole_coupling_size_MHz": 7.87, "highest_NQR_line_MHz": 2.13}, "O3": {"Vzz_1e21_V_per_m2": -15.1, "asymmetry": 0.05, "isotope": "17O", "quadrupole_coupling_size_MHz": 9.34, "highest_NQR_line_MHz": 2.8}, "O4": {"Vzz_1e21_V_per_m2": 12.4, "asymmetry": 0.07, "isotope": "17O", "quadrupole_coupling_size_MHz": 7.66, "highest_NQR_line_MHz": 2.3}, "N1": {"Vzz_1e21_V_per_m2": -8.01, "asymmetry": 0.68, "Vzz_axis": "at 87° to the line to its nearest atom, an H", "isotope": "14N", "quadrupole_coupling_size_MHz": 3.96, "highest_NQR_line_MHz": 3.64}, "N2": {"Vzz_1e21_V_per_m2": -10.5, "asymmetry": 0.47, "Vzz_axis": "at 58° to its shortest bond (to C)", "isotope": "14N", "quadrupole_coupling_size_MHz": 5.21, "highest_NQR_line_MHz": 4.51}, "N3": {"Vzz_1e21_V_per_m2": -11.0, "asymmetry": 0.31, "Vzz_axis": "at 42° to its shortest bond (to C)", "isotope": "14N", "quadrupole_coupling_size_MHz": 5.43, "highest_NQR_line_MHz": 4.5}, "N4": {"Vzz_1e21_V_per_m2": -9.63, "asymmetry": 0.46, "Vzz_axis": "at 59° to its shortest bond (to C)", "isotope": "14N", "quadrupole_coupling_size_MHz": 4.76, "highest_NQR_line_MHz": 4.12}}}, "structure": {"cell": {"a": 8.17, "b": 8.052, "c": 8.391, "alpha": 111.45, "beta": 99.7, "gamma": 109.91}, "sites": [["C", "2i", 0.0406, 0.1986, 0.2985], ["C", "2i", 0.1095, 0.7686, 0.6362], ["C", "2i", 0.1513, 0.3926, 0.9179], ["C", "2i", 0.1614, 0.8406, 0.5161], ["C", "2i", 0.2385, 0.2842, 0.9821], ["C", "2i", 0.3199, 0.644, 0.6269], ["C", "2i", 0.372, 0.7145, 0.5054], ["C", "2i", 0.3853, 0.2468, 0.9105], ["H", "2i", 0.0155, 0.7005, 0.8876], ["H", "2i", 0.0009, 0.3114, 0.8689], ["H", "2i", 0.0982, 0.9226, 0.4737], ["H", "2i", 0.192, 0.539, 0.0294], ["H", "2i", 0.1964, 0.4139, 0.8095], ["H", "2i", 0.2793, 0.0168, 0.1734], ["H", "2i", 0.3092, 0.8872, 0.2693], ["H", "2i", 0.3858, 0.5648, 0.672], ["H", "2i", 0.4791, 0.693, 0.4516], ["H", "2i", 0.4498, 0.876, 0.0825], ["O", "2i", 0.1306, 0.129, 0.3614], ["O", "2i", 0.2957, 0.8975, 0.1544], ["O", "2i", 0.4361, 0.3085, 0.8056], ["O", "2i", 0.4492, 0.1431, 0.9693], ["N", "2i", 0.0716, 0.254, 0.1669], ["N", "2i", 0.1878, 0.6696, 0.6916], ["N", "2i", 0.2026, 0.2214, 0.0988], ["N", "2i", 0.2919, 0.8122, 0.4497]], "relaxed_in": "r²SCAN+rVV10", "starting_structure": "a measured one from the Crystallography Open Database"}, "ground_state": {"method": "r²SCAN+rVV10", "program": "dft", "energy_above_hull_meV_per_atom": 236, "magnetic_order": "none"}, "notes_on_the_results": {"notes": ["By Löwdin's projections, N2's p orbital along the axis of Vzz holds 1.62 electrons, and the two across it 1.12 each on average; N3's p orbital along the axis of Vzz holds 1.57 electrons, and the two across it 1.09 each on average; N4's p orbital along the axis of Vzz holds 1.58 electrons, and the two across it 1.13 each on average. These counts move charge from anions to cations, so they compare only between sites with like neighbours, and to about 0.03 electron. In our tests such counts followed large changes of a gradient, but not always those of about 10%.", "Where the asymmetry is near 1, Vzz's sign and axis say little.", "The remaining notes are on the crystal's structure and ground state.", "Its volume ends 6% smaller than in the measured structure from which it began. The calculation leaves out thermal and zero-point expansion."]}, "run_times": {"this_property": ["r²SCAN+rVV10 single point with electric field gradients (52 atoms, 96 k-points): 19 s on 16 vCPUs (AMD EPYC).", "r²SCAN+rVV10 single point (52 atoms, 96 k-points): 32 s on 16 vCPUs (AMD EPYC).", "Together these used 14 vCPU-minutes."]}}